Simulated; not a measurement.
{"formula": "NiGe2", "space_group": "Cmce", "property": "dilute substitutional solute", "of": {"solute": "Ga"}, "method": {"name": "r²SCAN supercell, relaxed in a fixed cell and corrected for its strain", "program": "dft", "known_error": "In pure non-magnetic metals, plain r²SCAN missed 22 measured heats of solution by 0.13 eV on average and up to 0.5, 32 changes of volume by 0.6 Å³ and up to 3.8, with transition metals' the worst, and 18 bindings with a vacancy by 0.07 eV and up to 0.2, and all three heats at saturation were 0.3 to 0.7 eV too high; no compound was checked."}, "notes": ["One atom of Ga took the place of one of Ge or Ni in a supercell of 72 atoms that repeats every 10.8 Å, and the atoms were relaxed in the fixed cell. Each of three unlike sites was calculated.", "An element's sites are numbered in the order in which the structure lists them.", "The remaining notes are on the crystal's structure and ground state.", "A real form can lie above another if it is made at high pressure or temperature. DFT can also misrank two forms, as r²SCAN puts rutile above anatase, and hcp Co above bcc."], "structure": {"cell": {"a": 10.806, "b": 5.74, "c": 5.731}, "sites": [["Ni", "8d", 0.1156, 0, 0], ["Ge", "8e", 0.25, 0.2445, 0.25], ["Ge", "8f", 0, 0.1546, 0.3434]], "relaxed_in": "r²SCAN", "starting_structure": "a calculated one from the Materials Project"}, "values": {"replaces": "Ge", "site": ["Ge", "8e", 0.25, 0.2445, 0.25], "heat_of_solution_from_its_element_eV": -0.58, "chemical_potential_of_the_replaced_atom_for_that_heat_from_its_element_eV": 0.0, "heat_of_solution_at_saturation_eV": -0.22, "change_of_volume_Å3_per_solute_atom": -1.9}, "ground_state": {"method": "r²SCAN", "program": "dft", "energy_above_hull_meV_per_atom": 89, "magnetic_order": "none"}, "notes_on_the_results": {"notes": ["Its heat of solution on Ge1 is −0.58 eV, counted from α-Ga (space group Cmce), so dissolving it gives off heat. By these energies the host lies above a mixture of other phases, and so can't grow in equilibrium. The conditions that those would set stand in for its growth, with a chemical potential, counted from the element at 0 K, of 0.00 eV for Ge. The heat would be −0.53 eV on Ge2 and 1.23 eV on Ni. At saturation the heat on Ge1 is −0.22 eV, with chemical potentials, counted from the elements at 0 K, of −0.36 eV for Ga and 0.00 eV for Ge, in equilibrium with elemental Ge, solid NiGe from the Materials Project and solid Ni₂Ga₃ from the Materials Project. With little or no cost even then, it may dissolve far beyond the dilute limit, or form a compound that isn't listed. The host lies 89 meV per atom above its competing phases of other formulas, and is taken as level with them for the chemical potentials, which is a convention: setting them by the host and some of those phases could move a heat by many times that much.", "With the Ga on Ge1, relaxing moves the nearest atoms: 4 Ni by 0.02 Å outwards; 6 Ge by 0.04 Å inwards. The Ga stays on the site, and as nearest neighbours has 4 Ni at 2.52 Å and 6 Ge at 2.76 to 2.84 Å. By the cell's stress and the host's bulk modulus, each atom of Ga would shrink the crystal by 1.9 Å³, or 13% of a mean atom's volume. This state has no moments, and no run started with one on the solute.", "On Ge2 the Ga would change the volume by −1.4 Å³, and has 4 Ge at 2.52 to 3.02 Å and 4 Ni at 2.53 Å. On Ni it would change the volume by +13.9 Å³, and has 1 Ni at 2.43 Å and 8 Ge at 2.56 to 2.74 Å.", "No site between the atoms was calculated. Each cell was relaxed again after the Ga had been pushed 0.3 Å off its place, so that no symmetry could hold it. That gained no more than 0.02 eV. A lower form may still have been missed. Zero-point motion and the entropy of vibrations are left out.", "The remaining notes are on the crystal's structure and ground state.", "Another structure of this formula, one built by analogy with a form of NiSi₂, in space group Fm-3m, lies 26 meV per atom below the crystal."]}, "run_times": {"this_property": ["Choice of a supercell: 3 s on 16 vCPUs (AMD EPYC).", "r²SCAN single point (12 atoms, 864 k-points): 17 s on 16 vCPUs (AMD EPYC).", "r²SCAN single point, 8 runs: from 12 s (12 atoms, 864 k-points) to 4.9 min (72 atoms, 144 k-points) on 16 vCPUs (AMD EPYC), summing to 19 min.", "r²SCAN relaxation in a fixed cell, 9 runs (72 atoms, 16 k-points): from 52 s (3 steps) to 1.8 min (5 steps) on 16 vCPUs (AMD EPYC), summing to 11 min.", "Together these used 8.1 vCPU-hours.", "Its runs, timed or not, include those on the perfect crystal, but not any shared ones behind its elements' energies and its competing phases."]}}